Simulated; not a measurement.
{"formula": "Pb(SH)2", "space_group": "Pm", "property": "effective masses", "method": {"name": "r²SCAN without spin–orbit coupling or phonons, as the bare bands' conductivity masses, averaged over each edge's carriers at 300 K", "program": "The DFT code and BoltzTraP2 26.3.1", "known_error": "Without spin–orbit coupling, masses in compounds of Tl, Pb, Bi, Po or At can be far off, and in our tests on two lead chalcogenides were about four times the measured ones or more."}, "notes": ["The layers lie in the ab plane.", "A carrier's mass is the harmonic mean over directions.", "The distance to the next band is the least at one k-point, among the states within 0.1 eV of the edge.", "Spin–orbit coupling on its heavy atoms can change the masses markedly.", "Coordinates of k are in the reciprocal axes of the conventional cell.", "The remaining notes are on the crystal's structure and ground state.", "Without spin–orbit coupling, the gap in r²SCAN of a compound of Pb, Bi or Po can be far wider than the real one, as it is in PbTe and Bi₂Te₃.", "With spin–orbit coupling a gap in r²SCAN is usually too narrow, so it needn't be nearer the real one than the gap without."], "caution": "The crystal's structure or ground state is in some doubt; see the notes after the results.", "structure": {"cell": {"a": 4.235, "b": 4.327, "c": 6.041, "beta": 106.89}, "sites": [["Pb", "1a", 0, 0, 0], ["H", "1a", 0.499, 0, 0.5332], ["H", "1b", 0.6108, 0.5, 0.2259], ["S", "1a", 0.8206, 0, 0.5438], ["S", "1b", 0.5035, 0.5, -0.0082]], "relaxed_in": "r²SCAN", "starting_structure": "a calculated one from the Alexandria database"}, "values": {"electron_mass_mₑ": 0.26, "electron_masses_by_direction_mₑ": {"along b": 0.18, "along a": 0.21, "normal to the ab plane": 0.76}, "electron_mass_within_layers_mₑ": 0.19, "electron_density_of_states_mass_mₑ": 0.46, "effective_density_of_conduction_states_at_300_K_per_cm3": 7.9e+18, "conduction_bottom_at": "near k = (0.49, 0, −0.24)", "distance_to_the_next_conduction_band_eV": 1.35, "hole_mass_mₑ": 0.48, "hole_masses_by_direction_mₑ": {"at 5° from a": 0.32, "along b": 0.44, "at 5° from the normal to the ab plane": 1.2}, "hole_mass_within_layers_mₑ": 0.37, "hole_density_of_states_mass_mₑ": 0.52, "effective_density_of_valence_states_at_300_K_per_cm3": 9.4e+18, "valence_top_at": "zone-boundary point k = (0, 0.5, 0.5)", "distance_to_the_next_valence_band_eV": 0.2}, "ground_state": {"method": "r²SCAN", "program": "dft", "energy_above_hull_meV_per_atom": 45, "magnetic_order": "none"}, "notes_on_the_results": {"notes": ["The remaining notes are on the crystal's structure and ground state.", "The crystal's relaxation moved far from the starting structure."]}, "run_times": {"this_property": ["r²SCAN single point with band energies, 6 runs (5 atoms, 90 k-points): from 7 s (bands at 1 k-point) to 16 s (bands at 320 k-points) on 4 vCPUs (Intel Xeon), summing to 75 s.", "BoltzTraP2, band interpolation and Boltzmann transport (5 atoms, 3 bands, 625 irreducible k-points): 13 s on 4 vCPUs (AMD EPYC).", "Together these used 5.9 vCPU-minutes."]}}